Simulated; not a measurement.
{"formula": "La3CuGeSe7", "space_group": "P6_3", "property": "relaxed structure and ground state", "method": {"name": "revPBE", "program": "dft", "in_general": "The crystal is relaxed with density functional theory in a plane-wave PAW code, using revPBE, a GGA functional, with spin. DFT starts from a learned potential's guess (PET-MAD or PET-OMat) where that lies near the starting structure, and from the starting structure too where the guess goes far. A few collinear magnetic orders are tried wherever a moment survives, and the relaxation keeps the starting symmetry unless such an order lowers it. All this is at 0 K, for perfectly ordered crystals, without zero-point energy, spin–orbit coupling, a Hubbard U or long-range dispersion forces."}, "structure": {"cell": {"a": 10.891, "c": 6.279}, "sites": [["La", "6c", 0.1282, 0.3546, 0], ["Cu", "2a", 0, 0, 0.0309], ["Ge", "2b", "1/3", "2/3", 0.4141], ["Se", "2b", "1/3", "2/3", 0.7916], ["Se", "6c", 0.0912, 0.2517, 0.5198], ["Se", "6c", 0.1025, 0.5827, 0.2584]], "relaxed_in": "revPBE", "starting_structure": "a measured one from the Crystallography Open Database", "before_relaxation": {"space_group": "P6_3", "cell": {"a": 10.725, "c": 6.133}, "sites": [["La", "6c", 0.1296, 0.3563, 0], ["Cu", "2a", 0, 0, 0.0308], ["Ge", "2b", "1/3", "2/3", 0.4151], ["Se", "2b", "1/3", "2/3", 0.794], ["Se", "6c", 0.0925, 0.2543, 0.5158], ["Se", "6c", 0.1014, 0.5807, 0.2646]]}}, "values": {"volume_Å3_per_atom": 26.87, "density_g_per_cm3": 5.69, "formation_energy_eV_per_atom": -1.367, "band_gap_eV": 1.24, "least_direct_gap_eV": 1.28, "magnetic_order": "none"}, "measured": ["Measured at an unlisted temperature: a = 10.725 Å and c = 6.133 Å (Journal of Alloys and Compounds 335, 5, 2002; COD 1531982). The relaxed volume is 5.6% larger. In the measured cell, the relaxed fractional coordinates put every atom within 0.04 Å of its measured place."], "notes_on_the_results": {"notes": ["Relaxed La₃CuGeSe₇: space group P6_3, 24 atoms in the primitive cell, 26.87 Å³ per atom, 5.69 g/cm³", "Neighbours: La has 8 Se at 3.02 to 3.41 Å and 1 Cu at 3.39 Å. Cu has 3 Se at 2.41 Å, 2 Cu at 3.14 Å and 3 La at 3.39 Å [CuSe₃ trigonal plane]. Ge has 4 Se (1 at 2.37 and 3 at 2.41 Å) [GeSe₄ tetrahedron, angles 105 to 114°]. Se1 has 1 Ge at 2.37 Å and 3 La at 3.27 Å. Se2 has 1 Cu at 2.41 Å and 4 La (2 at 3.02, 1 at 3.17 and 1 at 3.41 Å). Se3 has 1 Ge at 2.41 Å and 3 La (1 at 3.10, 1 at 3.18 and 1 at 3.29 Å). The shortest La–Ge distance is 3.96 Å.", "Formation energy: −1.367 eV per atom, from double hcp La (space group P6_3/mmc), fcc Cu (space group Fm-3m), Ge (space group Fd-3m) and trigonal Se (space group P3_121).", "Magnetism: no moments survive from a start with parallel spins.", "Band gap (revPBE): 1.24 eV, indirect, from a point near k = (0, 0, 0.14) to a point near k = (0, 0, 0.35). At their nearest, the two edges' k-points lie 0.21 Å⁻¹ apart. The least direct gap is 1.28 eV, at a point near k = (0, 0, 0.33). Here k is in the reciprocal axes of the conventional cell."]}, "run_times": {"this_calculation": ["The learned potential PET-MAD, first guess at the structure, which DFT may not use (24 atoms): 16 s on 4 vCPUs (Intel Xeon).", "revPBE single point, 2 runs (24 atoms): 86 s (96 k-points) and 2.2 min (36 k-points, spin-polarised) on 4 vCPUs (Intel Xeon).", "revPBE relaxation (24 atoms, 36 k-points, 6 steps): 46 s on 16 vCPUs (Intel Xeon).", "revPBE single point with band energies (24 atoms, 36 k-points, bands at 38 k-points): 27 s on 16 vCPUs (AMD EPYC).", "revPBE single point with band energies (24 atoms, 36 k-points, bands at 18 k-points): 1.8 min on 4 vCPUs (Intel Xeon).", "Together these used 42 vCPU-minutes."]}}